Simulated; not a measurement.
{"formula": "Ni3RhAl4", "space_group": "P4/mmm", "property": "plasma frequency and Fermi velocity", "method": {"name": "r²SCAN", "program": "The DFT code and BoltzTraP2 26.3.1", "known_error": "In our tests on 28 metals, its plasma frequencies missed the measured ones by 13% in the median and were mostly too high, most of all in the magnets Fe and FeSn, at 1.7 and 2.6 times the measured."}, "notes": ["BoltzTraP2 interpolated the bands from 1309 irreducible k-points. The sums over the Fermi surface are at 300 K, without spin–orbit coupling. The plasma frequency is Drude's, unscreened. All electrons are taken to have one mean free path λ, which isn't calculated. Correlations that make electrons heavier are left out."], "values": {"plasma_frequency_eV": 5.59, "rms_fermi_velocity_1e5_m_per_s": 6.69, "resistivity_times_mean_free_path_1e-16_ohm_m2": 10.9, "lowest_plasma_frequency_eV": 4.79, "highest_plasma_frequency_eV": 5.95, "resistivity_times_mean_free_path_along_best_axis_1e-16_ohm_m2": 9.6, "resistivity_times_mean_free_path_along_worst_axis_1e-16_ohm_m2": 15.1}, "structure": {"cell": {"a": 2.901, "c": 11.532}, "sites": [["Ni", "1a", 0, 0, 0], ["Ni", "2g", 0, 0, 0.2456], ["Rh", "1b", 0, 0, 0.5], ["Al", "2h", 0.5, 0.5, 0.1223], ["Al", "2h", 0.5, 0.5, 0.3668]], "relaxed_in": "r²SCAN", "starting_structure": "a calculated one from the Alexandria database"}, "ground_state": {"method": "r²SCAN", "program": "dft", "energy_above_hull_meV_per_atom": 12, "magnetic_order": "none"}, "notes_on_the_results": {"notes": ["The plasma frequency is 5.95 eV in the ab plane and 4.79 along c, with a root mean square of 5.59. On their own k-mesh, these sums have 0.32 states per eV and atom at the Fermi level.", "The resistivity times λ is 9.60 × 10⁻¹⁶ Ω m² in the ab plane and 15.1 along c, with a harmonic mean of 10.9."]}, "run_times": {"this_property": ["r²SCAN single point with band energies, 2 runs (8 atoms, 484 k-points): 13 s (bands at 84 k-points) and 18 s (bands at 207 k-points) on 4 vCPUs (AMD EPYC).", "r²SCAN single point with band energies, 5 runs (8 atoms, 484 k-points): from 8 s (bands at 507 k-points) to 18 s (bands at 1,309 k-points) on 16 vCPUs, summing to 56 s.", "BoltzTraP2, band interpolation and Boltzmann transport, 4 runs (8 atoms): from 8 s (6 bands, 84 irreducible k-points) to 19 s (7 bands, 1,309 irreducible k-points) on 4 vCPUs (AMD EPYC), summing to 48 s.", "Together these used 20 vCPU-minutes."]}}